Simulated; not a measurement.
{"formula": "Hf2ZrAgN", "space_group": "P4/mmm", "property": "optical response and colour of a metal", "method": {"name": "r²SCAN", "program": "dft", "known_error": "In our tests on 21 metals, its reflectance near 633 nm missed the measured one by 4 percentage points in the median, but by 19 to 28 in copper, TiN and AuAl₂, and in an earlier test by 38 in VN."}, "notes": ["The spectrum is that of independent particles, without local fields or spin–orbit coupling. The free electrons' damping isn't calculated, but taken as 0.1 eV. The transitions between bands are smeared by 0.1 eV, and their lifetimes, which would smooth peaks and dips, are left out.", "A reflectance is a flat surface's at normal incidence, and the colour is that of its mirror reflection in daylight. They and ε are means over polarisations. The film is free-standing and has that mean ε, and the sunlight is AM1.5G. The sphere is far smaller than the wavelength, and a value for a range is a mean over photon energy. The dip is the lowest clear local minimum from 390 to 750 nm, and its place is only rough.", "r²SCAN puts the filled d bands of Ag too high, so any transitions from them begin too low, in a true metal by some tenths of an eV.", "The lowest plasmon is taken as the first energy at which ε₁ rises through zero with an ε₂ under 2, or under 5 if that zero is sharp. The strongest peak of energy loss can lie far higher. Over 8 eV ε₁ often grazes zero, so the plasmon can be many eV wide, and another zero could have counted. Its energy hasn't been tested against measurement."], "structure": {"cell": {"a": 4.404, "c": 4.468}, "sites": [["Hf", "2e", 0, 0.5, 0.5], ["Zr", "1a", 0, 0, 0], ["Ag", "1c", 0.5, 0.5, 0], ["N", "1b", 0, 0, 0.5]], "relaxed_in": "r²SCAN", "starting_structure": "a calculated one from the Alexandria database"}, "values": {"unscreened_plasma_energy_of_free_electrons_eV": 4.06, "least_unscreened_plasma_energy_over_polarisations_eV": 3.96, "polarisation_of_plasmon_and_onset": "none, as they are those of the mean ε", "lowest_plasmon_eV": 15.54, "interband_onset_eV": null, "reflectance_percent": {"450 nm": 50, "550 nm": 49, "633 nm": 52, "650 nm": 51}, "permittivity_at_633_nm": {"ε1": 6.4, "ε2": 22}, "dip_in_reflectance": {"wavelength_nm": 520, "reflectance_percent": 48}, "interband_ε2": {"0.5 eV": 0.82, "0.75 eV": 6.8, "1 eV": 24, "1.25 eV": 23, "1.5 eV": 19, "2 eV": 22, "3 eV": 16, "5 eV": 5.3}, "colour_CIELAB": {"L*": 76, "a*": 3, "b*": 0, "C*": 3}, "sunlight_absorbed_by_an_opaque_piece_percent": 49, "daylight_through_a_10_nm_film_percent": 24, "width_of_hyperbolic_range_eV": 0.0, "absorption_of_a_small_sphere_in_water_um2_per_um3": {"400 to 700 nm": 13, "700 to 1350 nm": 5.2}, "mean_interband_ε2_from_800_to_2500_nm": 16}, "ground_state": {"method": "r²SCAN", "program": "dft", "energy_above_hull_meV_per_atom": 82, "magnetic_order": "none"}, "notes_on_the_results": {"notes": ["The free electrons' plasma energy is 4.06 eV (4.0 across c and 4.3 along c). The mean ε₁ first rises through zero at 0.69 eV, but with an ε₂ of 9.1 that is too damped to count as a plasmon. The lowest zero that is sharp, or has little loss, is the plasmon at 15.54 eV. By axis, the lowest plasmons are: none under 8 eV (a zero at 0.69 eV is too damped) across c and 4.95 eV (a zero at 0.69 eV is too damped) along c.", "Up to 8 eV, the mean ε₂ of the transitions between bands has local peaks of 27 at 1.1 eV, 22 at 2.0 eV, 8.2 at 4.5 eV and 8.4 at 6.0 eV. It is already over 1 at 0.3 eV, the lowest energy that is looked at, so no onset is given. A clear window, in which it stays under 1 just above the plasmon, is looked for only where the plasmon lies under 5 eV.", "Between 0.5 and 5 eV, a small sphere of it in water absorbs with its most prominent peak at 4.81 eV, where its cross-section for each volume is 70 μm² per μm³ and ε is −1.7 + 5.0i for the polarisation that absorbs most. The sphere's plasmon needs ε₁ near −3.5 and a small ε₂.", "From 5.98 eV to 6.73 eV, ε₁ is negative for one polarisation and positive for another, and that is the widest of several such stretches. But to count as hyperbolic it has to be larger in size than ε₂ in both, and no such range is 0.05 eV wide. Within that stretch it comes nearest at 6.04 eV, where ε is 1.0 + 8.2i across c and −1.1 + 8.5i along c."]}, "run_times": {"this_property": ["r²SCAN single point with independent-particle optics (5 atoms, 686 k-points, 87 bands, k·p interpolation between the k-points): 89 s on 4 vCPUs (Intel Xeon)."]}}